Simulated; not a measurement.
{"formula": "Ca3In2Sn3", "space_group": "Cmcm", "property": "band gap", "method": {"name": "HSE06, without phonons or spin–orbit coupling", "program": "dft", "known_error": "In our tests HSE06 closed several narrow gaps, of up to 0.3 eV, and an optical one of 0.75 eV. A zero can also be false where the real crystal has a lower symmetry."}, "values": {"band_gap_eV": 0.0, "band_gap_with_spin_orbit_eV": null}, "structure": {"cell": {"a": 4.727, "b": 12.139, "c": 15.974}, "sites": [["Ca", "4c", 0, 0.1698, 0.25], ["Ca", "8f", 0, 0.4411, 0.1137], ["In", "8f", 0, 0.2569, 0.6037], ["Sn", "4c", 0, 0.8919, 0.25], ["Sn", "8f", 0, 0.1156, 0.0481]], "relaxed_in": "r²SCAN", "starting_structure": "a calculated one from the Alexandria database"}, "ground_state": {"method": "r²SCAN", "program": "dft", "energy_above_hull_meV_per_atom": 69, "band_gap_eV": 0.0, "band_gap_with_spin_orbit_eV": 0.0, "magnetic_order": "none"}, "notes_on_the_results": {"notes": ["HSE06 with spin–orbit coupling wasn't run, since so plain a metal would have no gap with it either."]}, "run_times": {"this_property": ["HSE06 single point with band energies (16 atoms, 54 k-points, bands at 12 k-points): 66 s on 32 vCPUs (Intel Xeon)."]}}